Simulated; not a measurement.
{"formula": "RbNiF3", "space_group": "P6_3/mmc", "property": "effective masses", "method": {"name": "r²SCAN+U without spin–orbit coupling or phonons, as the bare bands' conductivity masses, averaged over each edge's carriers at 300 K", "program": "The DFT code and BoltzTraP2 26.3.1"}, "notes": ["A carrier's mass is the harmonic mean over directions.", "The distance to the next band is the least at one k-point, among the states within 0.1 eV of the edge.", "A density-of-states mass is that of one band with both spins which would hold as many carriers.", "The moments are held in their order, which a real crystal may have lost at 300 K. Another order, even of nearly the same energy, can halve or double a heavy mass.", "These masses can depend strongly on the U, and with the same U two codes differed by a quarter in one of our tests. Real carriers in such a crystal may hop as small polarons, which are left out.", "The remaining notes are on the crystal's structure and ground state.", "In our tests on five chlorides and bromides, the gap in r²SCAN with a U was up to 1.5 eV too narrow. We have tested no fluoride, whose gap may be several eV too narrow.", "r²SCAN+U can choose the wrong magnetic order, or give one to a crystal that really has none."], "caution": "Some of these results are doubtful; see the notes after them.", "structure": {"cell": {"a": 5.846, "c": 14.312}, "sites": [["Rb", "2b", 0, 0, 0.25], ["Rb", "4f", "1/3", "2/3", 0.0934], ["Ni", "2a", 0, 0, 0], ["Ni", "4f", "1/3", "2/3", 0.6554], ["F", "6h", 0.5174, 0.0348, 0.25], ["F", "12k", 0.1657, 0.3314, 0.5799]], "relaxed_in": "r²SCAN+U (U = 2.4 eV on Ni)", "starting_structure": "a measured one from the Crystallography Open Database"}, "values": {"electron_mass_mₑ": 6.2, "electron_masses_by_direction_mₑ": {"in the ab plane": 4.7, "along c": 15}, "electron_density_of_states_mass_mₑ": 6.7, "effective_density_of_conduction_states_at_300_K_per_cm3": 4.4e+20, "conduction_bottom_at": "M", "distance_to_the_next_conduction_band_of_its_spin_eV": 0.0, "distance_to_the_conduction_bottom_of_the_other_spin_eV": 0.06, "hole_mass_mₑ": 31, "hole_masses_by_direction_mₑ": {"in the ab plane": 50, "along c": 18}, "hole_density_of_states_mass_mₑ": 16, "effective_density_of_valence_states_at_300_K_per_cm3": 1.5e+21, "valence_top_at": "M", "distance_to_the_next_valence_band_of_its_spin_eV": 0.0, "distance_to_the_valence_top_of_the_other_spin_eV": 0.14}, "ground_state": {"method": "r²SCAN+U", "program": "dft", "energy_above_hull_meV_per_atom": 0, "magnetic_order": "ferrimagnetic"}, "notes_on_the_results": {"on_the_method": {"known_error": "We have no test on magnets or on bands as narrow as its electrons' and holes', whose masses depend strongly on the functional and the U, and whose real carriers often hop as small polarons."}}, "run_times": {"this_property": ["r²SCAN+U single point with band energies, 6 runs (30 atoms, 147 k-points, spin-polarised): from 18 s (bands at 16 k-points) to 91 s (bands at 160 k-points) on 16 vCPUs (AMD EPYC), summing to 6.3 min.", "BoltzTraP2, band interpolation and Boltzmann transport (30 atoms, 38 bands, 61 irreducible k-points): 6 s on 4 vCPUs (AMD EPYC).", "Together these used 1.7 vCPU-hours."]}}